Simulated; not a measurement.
{"formula": "Ba2InGa7", "space_group": "P-4m2", "property": "relaxed structure and formation energy", "method": {"name": "r²SCAN", "program": "dft", "known_error": "On alloys and other crystals with few anions or none in our tests, it missed measured formation enthalpies by 0.05 eV per atom and volumes by 1.5% on average. Its competing phases and elements may have used any of our builds. Put on one zero, their energies agreed within 0.13 meV per atom in nine of ten, but about one magnetic run in fifty ended in another state."}, "notes": ["A learned potential took the relaxation's first steps, and DFT finished it. No distortion of lower symmetry was looked for, except any that an order of spins or orbitals brings, so the crystal may be unstable against one.", "The hull is built from a list of measured and predicted phases of these elements, in the same method. Most of those were relaxed by a learned potential and then loosely by DFT, which in a few left the potential's cell as it was.", "The states at the Fermi level are averaged over about 0.1 eV.", "A label such as Ga1 counts that element's sites, in the structure's order.", "The formation energy is relative to bcc Ba, tetragonal In and α-Ga.", "Our list of phases has no other structure of this formula, so none was compared."], "values": {"formation_energy_eV_per_atom": -0.499, "energy_above_hull_meV_per_atom": 10, "cohesive_energy_eV_per_atom": 3.13, "band_gap_eV": 0.0, "states_at_fermi_level_per_eV_per_atom": 0.23, "unenhanced_sommerfeld_coefficient_mJ_per_K2_per_mol_of_atoms": 0.53, "density_g_per_cm3": 6.26, "volume_Å3_per_atom": 23.27, "magnetic_order": "none", "dimensions_of_bonding": 3, "is_polar": false, "nearest_neighbours_Å": {"Ga–Ga": 2.59, "In–Ga": 2.76, "Ba–Ga": 3.51}, "neighbours": {"Ba": "14 Ga (8 at 3.51, 4 at 3.52 and 2 at 3.64 Å) and 2 In at 3.64 Å", "In": "8 Ga (4 at 2.76 and 4 at 3.27 Å) and 4 Ba at 3.64 Å [distorted cuboctahedron]", "Ga1": "4 Ga at 2.76 Å, 4 In at 3.27 Å and 4 Ba at 3.64 Å [distorted cuboctahedron]", "Ga2 and Ga3": "8 Ga (4 at 2.68 and 4 at 3.27 Å) and 4 Ba at 3.51 Å", "Ga4": "5 Ga (1 at 2.59 and 4 at 2.68 Å) and 4 Ba at 3.51 Å", "Ga5": "3 Ga (1 at 2.59 and 2 at 2.76 Å), 2 In at 2.76 Å and 4 Ba at 3.52 Å"}, "lowest_mixture_of_other_formulas": [{"formula": "BaGa4", "space_group": "I4/mmm", "share_of_atoms": 0.875, "formation_energy_eV_per_atom": -0.509, "structure_is_from": "the Materials Project"}, {"formula": "BaIn4", "space_group": "I4/mmm", "share_of_atoms": 0.125, "formation_energy_eV_per_atom": -0.513, "structure_is_from": "the Materials Project"}], "energy_above_that_mixture_meV_per_atom": 10}, "structure": {"cell": {"a": 4.62, "c": 10.901}, "sites": [["Ba", "2g", 0, 0.5, 0.2581], ["In", "1a", 0, 0, 0], ["Ga", "1b", 0.5, 0.5, 0], ["Ga", "1c", 0.5, 0.5, 0.5], ["Ga", "1d", 0, 0, 0.5], ["Ga", "2g", 0, 0.5, 0.624], ["Ga", "2g", 0, 0.5, 0.8613]], "relaxed_in": "r²SCAN", "before_relaxation": {"source": "a calculated one from the Alexandria database", "space_group": "P-4m2", "cell": {"a": 4.692, "c": 10.986}, "sites": [["Ba", "2g", 0, 0.5, 0.2592], ["In", "1a", 0, 0, 0], ["Ga", "1b", 0.5, 0.5, 0], ["Ga", "1c", 0.5, 0.5, 0.5], ["Ga", "1d", 0, 0, 0.5], ["Ga", "2g", 0, 0.5, 0.622], ["Ga", "2g", 0, 0.5, 0.8613]]}}, "notes_on_the_results": {"notes": ["The relaxed crystal is itself among the listed phases, one from Alexandria.", "No moments survive from a start with parallel spins.", "Its electrons could fill whole bands, but these overlap the next by at least 0.87 eV."]}, "run_times": {"relaxation_and_ground_state": ["The learned potential PET-MAD, first guess at the structure, which DFT may not use (10 atoms): 14 s on 4 vCPUs (AMD EPYC).", "r²SCAN single point, 4 runs (10 atoms): from 12 s (128 k-points, light settings) to 20 s (384 k-points) on 4 vCPUs (AMD EPYC), summing to 61 s.", "r²SCAN relaxation (10 atoms, 192 k-points, 4 steps): 17 s on 16 vCPUs (AMD EPYC).", "r²SCAN single point with band energies (10 atoms, 196 k-points, bands at 111 k-points): 15 s on 16 vCPUs (AMD EPYC).", "Together these used 14 vCPU-minutes."]}}